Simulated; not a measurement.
{"formula": "Li4PbNiO6", "space_group": "C2", "property": "refractive index and optical absorption", "method": {"name": "r²SCAN+U by independent particles, moved to HSE06's gap, without excitons, local fields, phonons or spin–orbit coupling", "program": "dft"}, "notes": ["If p, d or f levels of Pb form a band edge, spin–orbit coupling mixes them, which can brighten a weak or forbidden transition, though not one that parity forbids.", "The onsets share the error of HSE06's gap. In our tests on eight compounds of Cr, Fe, Co or Ni without moments, HSE06's gap was always wider than the measured one, by 0.5 to 2.3 eV, about as much as it lay above plain r²SCAN's.", "Coordinates of k are in the reciprocal axes of the conventional cell.", "The remaining notes are on the crystal's structure and ground state.", "In a compound of low-spin Fe, Co or Ni without moments, the gap in r²SCAN+U can be too wide as well as too narrow."], "caution": "Some of these results are doubtful; see the notes after them.", "structure": {"cell": {"a": 5.163, "b": 9.159, "c": 5.076, "beta": 107.96}, "sites": [["Li", "2a", 0, 0, 0], ["Li", "2a", 0, 0.2773, 0], ["Li", "2a", 0, 0.6135, 0], ["Li", "2b", 0, 0.4675, 0.5], ["Pb", "2b", 0, 0.8016, 0.5], ["Ni", "2b", 0, 0.1314, 0.5], ["O", "4c", 0.2162, 0.276, 0.7323], ["O", "4c", 0.2292, 0.1318, 0.274], ["O", "4c", 0.2185, 0.9855, 0.7326]], "relaxed_in": "r²SCAN+U (U = 2.4 eV on Ni)", "starting_structure": "a calculated one from the Open Quantum Materials Database"}, "values": {"refractive_index_at_long_wavelengths": 2.27, "electronic_permittivity": 5.13, "refractive_index_at_589_nm": 2.42, "refractive_index_at_589_nm_by_polarisation": {"perpendicular to the ab plane": 2.34, "along a": 2.44, "along b": 2.48}, "birefringence_at_long_wavelengths": 0.121, "birefringence_at_589_nm": 0.141, "abbe_number": 9.7, "onset_of_direct_absorption_at_1_per_μm_eV": 3.31, "onset_above_band_gap_eV": 0.39, "onset_of_direct_absorption_at_10_per_μm_eV": 3.49, "direct_absorption_at_589_nm_per_μm": 0, "efficiency_of_an_ideal_solar_cell_0.5_μm_thick_by_direct_absorption_percent": 2.0}, "ground_state": {"method": "r²SCAN+U", "program": "dft", "energy_above_hull_meV_per_atom": 26, "magnetic_order": "none"}, "notes_on_the_results": {"notes": ["The shift to HSE06's gap, of 1.16 eV, is probably set by d or f levels. It would then be false for the other transitions, and this spectrum far from the real one.", "Every transition is moved up by 1.16 eV, which makes the least direct gap 3.26 eV, as in HSE06. The band gap in HSE06 is 2.92 eV, and without phonons nothing is absorbed between the two.", "The transition across r²SCAN+U's least direct gap, at a point near k = (0.4, 0.03, −0.45), is weak: its Kane energy 2|p|²/m is 0.02 eV, as a mean over polarisations. The first transition at that point whose mean Kane energy is 1 eV or more lies 2.23 eV higher.", "The polarisations' onsets lie close together: their spread, from where one reaches 1 per μm to where all do, is 0.02 eV.", "Up to 10 eV, the mean ε₂, smoothed by 0.1 eV, has peaks of 8.8 at 3.9 eV, 6.6 at 5.3 eV, 4.9 at 6.3 eV and 1.0 at 8.0 eV.", "Sunlight (AM1.5G) offers 2.3 mA/cm² above the band gap of 2.92 eV, of which a film 500 nm thick on a mirror, with no reflection at its front, absorbs 0.8 by direct transitions. With only the radiative loss of a perfect absorber with that gap, a film's efficiency would be 2.0%. With so indirect a gap a real film also absorbs with a phonon's help, as silicon does, and could be far more efficient.", "If this gap lies between the filled and the empty d levels of Ni, HSE06 may overstate it, since in pyrite it sets such levels over 1 eV farther apart than GW does (Zhang and Jiang, 2021, Front. Chem. 9, 747972). The onsets would then be too high, and the index too low."], "on_the_method": {"known_error": "In our test on pyrite, in which so large a shift was set by d levels, this method put the edge of absorption over 1 eV too high."}}, "run_times": {"this_property": ["HSE06 single point with band energies (12 atoms, 100 k-points, bands at 8 k-points): 37 s on 16 vCPUs (Intel Xeon).", "r²SCAN+U single point with independent-particle optics (12 atoms, 320 k-points, 74 bands, k·p interpolation between the k-points): 1.7 min on 4 vCPUs (Intel Xeon).", "r²SCAN+U single point with independent-particle optics (12 atoms, 320 k-points, 1 k-point for the optics, 22 empty bands): 69 s on 4 vCPUs (Intel Xeon).", "Together these used 21 vCPU-minutes."]}}